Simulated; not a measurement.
{"formula": "Na2HfGeTe4", "space_group": "P2/m", "property": "refractive index and optical absorption", "method": {"name": "r²SCAN+rVV10 by independent particles, moved to HSE06's gap, without excitons, local fields, phonons or spin–orbit coupling", "program": "dft", "known_error": "In our tests on 54 crystals with direct gaps over 1.2 eV, it missed the refractive index measured below the gap by 3% on average, while Abbe numbers were about a quarter too high, and absorption near the edge was often only half the measured."}, "notes": ["If p, d or f levels of Te form a band edge, spin–orbit coupling mixes them, which can brighten a weak or forbidden transition, though not one that parity forbids, and can shrink the spread between polarisations.", "Coordinates of k are in the reciprocal axes of the conventional cell."], "caution": "Some of these results are doubtful; see the notes after them.", "values": {"refractive_index_at_long_wavelengths": 3.4, "electronic_permittivity": 11.7, "refractive_index_at_589_nm": 4.39, "refractive_index_at_589_nm_by_polarisation": {"at 41° from a": 4.5, "at 24° from c": 4.43, "along b": 4.19}, "birefringence_at_long_wavelengths": 0.822, "birefringence_at_589_nm": 0.303, "abbe_number": null, "onset_of_direct_absorption_at_1_per_μm_eV": 1.31, "onset_above_band_gap_eV": 0.63, "onset_of_direct_absorption_at_10_per_μm_eV": 1.86, "direct_absorption_at_589_nm_per_μm": 51, "efficiency_of_an_ideal_solar_cell_0.5_μm_thick_by_direct_absorption_percent": 14.3}, "structure": {"cell": {"a": 7.395, "b": 4.206, "c": 7.691, "beta": 107.63}, "sites": [["Na", "1a", 0, 0, 0], ["Na", "1e", 0.5, 0.5, 0], ["Hf", "1f", 0, 0.5, 0.5], ["Ge", "1g", 0.5, 0, 0.5], ["Te", "2m", 0.2357, 0, 0.7187], ["Te", "2n", 0.2512, 0.5, 0.2791]], "relaxed_in": "r²SCAN+rVV10", "starting_structure": "a calculated one from the Alexandria database"}, "ground_state": {"method": "r²SCAN+rVV10", "program": "dft", "energy_above_hull_meV_per_atom": 22, "magnetic_order": "none"}, "notes_on_the_results": {"notes": ["Every transition is moved up by 0.31 eV, which makes the least direct gap 0.85 eV, as in HSE06. The band gap in HSE06 is 0.68 eV, and without phonons nothing is absorbed between the two.", "The transition across r²SCAN+rVV10's least direct gap, at the zone-boundary point k = (0.5, 0, −0.5), is weak: its Kane energy 2|p|²/m is 0.05 eV, as a mean over polarisations. The first transition at that point whose mean Kane energy is 1 eV or more lies 1.15 eV higher.", "Direct absorption that is under 1 per μm, but can still matter in a thick piece, begins at the least direct gap of 0.85 eV.", "Some polarisation reaches 1 per μm at 0.99 eV, but from 1.01 to 1.27 eV none does, and only at 1.66 eV do they all. The first polarisation lies at 8° from a and the last nearly perpendicular to the ab plane, 77° apart. In between, the strongest absorption falls back to 0.39 per μm, at 1.25 eV.", "Up to 8 eV, the mean ε₂, smoothed by 0.1 eV, has peaks of 18 at 2.1 eV and 15 at 4.5 eV.", "Light of 589 nm lies above the direct gap, so the index there is the real part of a complex one, which we haven't tested and which can change fast with the wavelength. The mean index doesn't rise from 656 nm to 486, where it is 4.50 and 3.23, so it has no Abbe number.", "The mean indices, the absorption, its onsets and the efficiency are from n and k averaged over the three principal polarisations, whose permittivities are the eigenvalues of the complex tensor. The electronic permittivity is the mean of those eigenvalues in the static limit, and so needn't be the mean index squared. At 589 nm the three polarisations have indices of 3.27, 4.19 and 5.69, and coefficients 4πk/λ of 3.4, 50 and 100 per μm. The principal polarisations aren't all linear here, so their indices differ from those of linear ones, which give the birefringence. The onsets that are given for single polarisations are for linear ones, which needn't be these. Where the polarisations differ much, a real film or powder can be far from their mean, depending on its grains' size and orientation.", "Sunlight (AM1.5G) offers 61.1 mA/cm² above the band gap of 0.68 eV, of which a film 500 nm thick on a mirror, with no reflection at its front, absorbs 39.7 by direct transitions. With only the radiative loss of a perfect absorber with that gap, a film's efficiency would be 14.3%.", "Spin–orbit coupling, which is left out, narrows the least direct gap by 0.08 eV, and may move the onsets by as much.", "A weaker band lies below the main absorption, and the onset at 1 per μm may be either's.", "The onsets share the error of HSE06's gap. In our tests on 27 semiconductors to which it gave under 1 eV, HSE06 missed the measured gap by 0.2 eV on average.", "The remaining notes are on the crystal's structure and ground state.", "In r²SCAN+rVV10, a gap as narrow as this crystal's is often half the real one, or less."]}, "run_times": {"this_property": ["HSE06 single point with band energies (8 atoms, 72 k-points, bands at 5 k-points): 44 s on 16 vCPUs (Intel Xeon).", "r²SCAN+rVV10 single point with independent-particle optics (8 atoms, 144 k-points, 72-point k-mesh for the optics, 107 bands, k·p interpolation between the k-points): 45 s on 4 vCPUs (AMD EPYC).", "r²SCAN+rVV10 single point with independent-particle optics (8 atoms, 144 k-points, 1 k-point for the optics, 19 empty bands): 25 s on 4 vCPUs (AMD EPYC).", "Together these used 16 vCPU-minutes."]}}